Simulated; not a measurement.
{"material": "amorphous SiO₂/largely crystalline HfO₂ with an oxide layer of 75% Ca and 25% In", "family": "dipole layers between amorphous silica and largely crystalline hafnia", "design": {"dopant": "In", "codopant": "Ca", "share": 75}, "added_cations_1e14_per_cm2": {"Ca": 5.44, "In": 1.81}, "method": "Learned potentials made this structure. NEP89 quenched the two films, and PET-MAD relaxed them, and then, with every mass set to 25 u, melted the middle of the stack at 5000 K, held it at 3200 K for 4.5 ps, cooled it to 1400 K in 9 ps and then to 100 K, and relaxed it. r²SCAN at 500 eV (PAW, Γ point, dipole correction) then relaxed it for up to 12 steps, towards 0.12 eV/Å. Atoms tagged 0 stayed where the potentials put them, and those tagged 2 moved as one body. The undoped stacks' and crystalline oxides' values were calculated beforehand in the DFT code, with the same PAW files. A threshold shift is the vacuum step of a blank, which is the same stack with a layer of HfO₂, less this stack's.", "check_against_measurements": "This method missed its check: for six elements, differences between mean shifts were 0.32 V off, where 0.25 was allowed and predicting no change gives 0.44. That supports a large change's direction, and not its size. The other quantities are unchecked. No measured shift was compared for Ca. No measured shift was compared for In.", "limits": "There is no silicon channel, gate metal or fixed charge, and the layer was put at the interface by hand. The potentials have no explicit long-range electrostatics. PET-MAD's energies favour large dipoles more than r²SCAN's do, so it probably exaggerates differences between layers. The slab's free faces can set its gap. The melt's height is fixed by an assumed volume for each oxide, which the added thickness mostly repeats.", "note": "This is one small glass. Its step scatters from glass to glass by 0.6 to 1.2 V, depending on the layer, so only the mean of many is a prediction. A state's shares are as the DFT code divides it among the atoms, and another division would give other shares.", "zero_of_the_shifts": "The blank only adds HfO₂ to HfO₂, which should shift nothing, yet its vacuum step lies 0.26 ± 0.05 V from that of the stack with no layer, for an unknown cause. So the zero of these shifts is unsure by about that much, and those from the blank were mostly more negative than the measured ones.", "threshold_shift_of_all_cells_V": {"mean": -0.703, "standard_error": 0.071, "cells": 127, "mean_from_the_stack_with_no_layer": -0.442}, "r2SCAN": {"vacuum_step_hafnia_less_silica_eV": -0.984, "slab_gap_eV": 3.919, "highest_filled_state_shares": {"O": 0.95, "Si": 0.03, "Hf": 0.01, "Ca": 0.01, "In": 0.0}, "lowest_empty_state_shares": {"O": 0.58, "Si": 0.1, "Hf": 0.01, "Ca": 0.06, "In": 0.25}, "threshold_shift_V": -0.608, "largest_force_left_eV_per_angstrom": 0.079, "dopants": {"Ca": {"effective_coordination_number": 4.93, "oxygen_bond_angstrom": 2.353, "share_of_its_oxygens_on_Si": 0.5, "share_of_its_oxygens_on_Hf": 0.61}, "In": {"effective_coordination_number": 4.65, "oxygen_bond_angstrom": 2.103, "share_of_its_oxygens_on_Si": 0.6, "share_of_its_oxygens_on_Hf": 0.6}}, "Si_O_Si_bridges": 40, "oxygens_on_one_Si": 16, "O_O_bonds": 0}, "structure_from_the_learned_potentials": {"cell_angstrom": [10.5, 10.5, 29.0], "elements": "O O O Si O Si O Si O O O Si Si O Si O Si O O Si O O O Si Si O O O Si Si O Si O Si O Si O Si O Si O O Si O Si O O O O Si O O O O O O O O O O Si O Si O Si O O O O O Si O O O O O Hf O Hf Hf Hf Hf O O O O Hf O O Hf O O Hf O O Hf O O Hf O O O Hf O O O O Hf O Hf Hf O O O Hf O Hf O Hf O Hf O O Hf O O O O O O O O O O Hf Hf O Hf O Hf O O Hf O Ca In Ca O Ca O O O In O Ca O Ca Ca O O O", "tags": "00010110010111000001011011011100011010101001101101001010110000110101000111112111221121212222221222112111212122122211121211122221211211212212211211111111111111111", "positions_angstrom": [[5.747, 2.725, 7.834], [1.735, 3.892, 5.865], [0.318, 4.396, 8.012], [6.182, 3.194, 9.34], [6.294, 5.914, 7.694], [6.136, 1.565, 11.774], [1.774, 1.502, 11.385], [0.259, 4.372, 6.385], [9.318, 0.576, 5.604], [6.684, 4.558, 14.361], [5.131, 6.697, 5.598], [9.645, 9.077, 11.525], [0.947, 4.866, 9.456], [7.991, 10.193, 15.044], [8.843, 1.992, 6.264], [10.344, 5.91, 5.981], [7.461, 5.685, 8.796], [9.013, 8.357, 6.244], [1.593, 8.544, 7.968], [6.512, 8.998, 11.222], [6.5, 4.325, 5.643], [5.637, 8.884, 9.83], [10.184, 10.411, 12.322], [5.953, 2.95, 6.245], [1.44, 8.038, 9.498], [4.637, 2.042, 12.146], [3.918, 0.04, 8.831], [10.474, 4.495, 10.722], [0.069, 4.152, 12.315], [4.196, 8.98, 9.146], [9.634, 3.344, 5.774], [9.035, 6.769, 6.446], [1.346, 0.962, 8.636], [2.302, 4.922, 14.303], [6.056, 10.395, 11.941], [6.416, 5.857, 6.065], [0.291, 8.736, 10.399], [2.049, 9.017, 6.485], [6.562, 1.893, 10.241], [10.226, 0.905, 8.667], [7.128, 6.343, 10.201], [4.352, 7.884, 7.937], [3.193, 3.701, 6.594], [1.127, 6.478, 9.44], [5.211, 4.125, 14.942], [0.735, 9.336, 5.628], [2.996, 8.307, 10.084], [7.114, 1.95, 12.98], [9.304, 1.963, 7.833], [4.178, 1.438, 16.264], [8.743, 6.346, 8.018], [9.842, 10.011, 7.94], [2.398, 4.303, 9.815], [4.4, 3.028, 5.68], [8.129, 9.157, 10.902], [3.531, 5.275, 7.075], [5.037, 4.035, 10.127], [3.922, 4.711, 14.085], [7.236, 1.981, 5.929], [2.794, 10.474, 6.593], [9.833, 9.723, 6.34], [7.792, 6.409, 5.49], [0.215, 1.29, 11.599], [6.021, 7.752, 12.08], [3.943, 6.858, 6.701], [9.86, 1.173, 10.204], [7.516, 4.09, 9.113], [9.504, 7.991, 12.724], [2.828, 7.73, 5.887], [3.059, 2.506, 7.716], [2.815, 0.906, 7.945], [2.743, 0.9, 15.963], [8.396, 2.144, 17.077], [3.537, 5.139, 18.439], [9.209, 4.693, 16.116], [10.21, 10.443, 18.435], [0.463, 5.55, 23.079], [7.357, 4.696, 17.993], [9.321, 3.792, 18.074], [0.616, 1.369, 19.392], [2.214, 8.214, 21.975], [7.462, 5.55, 23.079], [9.308, 2.587, 19.788], [2.276, 2.763, 19.829], [7.464, 6.803, 21.496], [9.194, 5.425, 19.465], [9.212, 8.214, 21.977], [6.917, 7.264, 17.509], [7.461, 4.079, 21.692], [5.709, 2.963, 21.981], [0.462, 9.329, 21.692], [9.211, 4.402, 23.507], [7.464, 0.298, 23.085], [7.46, 1.552, 21.504], [5.784, 8.073, 19.781], [0.462, 0.297, 23.086], [5.717, 9.651, 23.507], [2.212, 4.4, 23.509], [0.454, 6.031, 16.2], [5.613, 2.761, 19.772], [7.465, 9.331, 21.688], [7.645, 9.945, 17.848], [7.486, 6.536, 19.374], [0.592, 5.057, 18.051], [5.707, 1.595, 23.458], [7.368, 7.316, 14.542], [2.21, 6.843, 23.447], [0.283, 6.819, 19.336], [5.712, 6.845, 23.449], [3.961, 5.55, 23.077], [5.8, 9.154, 17.907], [3.959, 4.077, 21.689], [9.21, 9.649, 23.51], [9.214, 1.593, 23.458], [5.406, 4.207, 18.361], [4.017, 8.184, 17.744], [7.492, 5.983, 16.0], [2.21, 1.59, 23.46], [9.069, 8.585, 14.636], [5.71, 4.404, 23.503], [3.907, 1.347, 19.488], [5.379, 0.105, 19.205], [4.098, 2.449, 17.634], [2.21, 2.96, 21.984], [0.462, 6.802, 21.494], [3.962, 6.803, 21.494], [2.215, 9.648, 23.505], [1.667, 6.39, 14.582], [9.215, 6.843, 23.451], [0.494, 2.485, 17.727], [9.156, 7.91, 19.807], [0.462, 1.55, 21.502], [2.158, 7.633, 19.892], [10.406, 9.652, 15.712], [9.21, 2.962, 21.983], [3.972, 6.943, 19.304], [3.959, 1.551, 21.502], [5.715, 8.214, 21.975], [9.304, 7.136, 15.999], [3.964, 0.297, 23.085], [3.967, 9.33, 21.691], [5.66, 5.616, 19.7], [9.072, 0.263, 16.817], [0.462, 4.077, 21.692], [7.752, 6.295, 12.494], [3.227, 2.938, 11.046], [7.403, 1.204, 19.317], [1.786, 4.211, 15.686], [6.07, 0.324, 14.287], [9.456, 4.892, 13.166], [4.974, 2.485, 15.193], [5.339, 4.878, 16.374], [2.19, 3.683, 17.734], [0.906, 7.463, 17.511], [1.846, 9.539, 17.094], [2.335, 0.252, 19.053], [4.938, 6.323, 10.506], [8.501, 3.102, 14.293], [10.171, 2.547, 12.521], [1.642, 4.318, 12.88], [5.228, 0.189, 16.436]]}, "structure_after_r2SCAN": {"cell_angstrom": [10.5, 10.5, 29.0], "elements": "O O O Si O Si O Si O O O Si Si O Si O Si O O Si O O O Si Si O O O Si Si O Si O Si O Si O Si O Si O O Si O Si O O O O Si O O O O O O O O O O Si O Si O Si O O O O O Si O O O O O Hf O Hf Hf Hf Hf O O O O Hf O O Hf O O Hf O O Hf O O Hf O O O Hf O O O O Hf O Hf Hf O O O Hf O Hf O Hf O Hf O O Hf O O O O O O O O O O Hf Hf O Hf O Hf O O Hf O Ca In Ca O Ca O O O In O Ca O Ca Ca O O O", "tags": "00010110010111000001011011011100011010101001101101001010110000110101000111112111221121212222221222112111212122122211121211122221211211212212211211111111111111111", "positions_angstrom": [[5.747, 2.725, 7.834], [1.735, 3.892, 5.865], [0.318, 4.396, 8.012], [6.179, 3.197, 9.344], [6.294, 5.914, 7.694], [6.146, 1.523, 11.753], [1.78, 1.422, 11.378], [0.259, 4.372, 6.385], [9.318, 0.576, 5.604], [6.699, 4.42, 14.293], [5.131, 6.697, 5.598], [9.637, 9.012, 11.471], [0.952, 4.833, 9.458], [7.959, 10.01, 14.958], [8.843, 1.992, 6.264], [10.344, 5.91, 5.981], [7.461, 5.685, 8.796], [9.013, 8.357, 6.244], [1.593, 8.544, 7.968], [6.523, 8.958, 11.185], [6.5, 4.325, 5.643], [5.64, 8.844, 9.803], [10.182, 10.325, 12.295], [5.953, 2.95, 6.245], [1.456, 8.007, 9.486], [4.651, 2.007, 12.126], [3.918, 0.04, 8.831], [10.456, 4.462, 10.705], [0.068, 4.071, 12.286], [4.196, 8.979, 9.14], [9.634, 3.344, 5.774], [9.035, 6.769, 6.446], [1.346, 0.962, 8.636], [2.335, 4.793, 14.221], [6.044, 10.355, 11.879], [6.416, 5.857, 6.065], [0.29, 8.703, 10.353], [2.049, 9.017, 6.485], [6.569, 1.89, 10.228], [10.226, 0.905, 8.667], [7.125, 6.346, 10.192], [4.352, 7.884, 7.937], [3.193, 3.701, 6.594], [1.166, 6.446, 9.44], [5.221, 3.987, 14.857], [0.735, 9.336, 5.628], [3.002, 8.294, 10.078], [7.13, 1.852, 12.967], [9.304, 1.963, 7.833], [4.158, 1.309, 16.162], [8.743, 6.346, 8.018], [9.842, 10.011, 7.94], [2.389, 4.238, 9.815], [4.4, 3.028, 5.68], [8.129, 9.138, 10.847], [3.531, 5.275, 7.075], [5.044, 4.043, 10.135], [3.95, 4.584, 13.974], [7.236, 1.981, 5.929], [2.794, 10.474, 6.593], [9.833, 9.723, 6.34], [7.792, 6.409, 5.49], [0.223, 1.211, 11.593], [6.032, 7.725, 12.063], [3.943, 6.858, 6.701], [9.857, 1.142, 10.202], [7.516, 4.09, 9.113], [9.49, 7.874, 12.615], [2.828, 7.73, 5.887], [3.059, 2.506, 7.716], [2.815, 0.906, 7.945], [2.716, 0.789, 15.86], [8.44, 2.01, 16.849], [3.531, 4.998, 18.344], [9.232, 4.561, 16.036], [10.207, 10.306, 18.308], [0.453, 5.383, 22.971], [7.353, 4.506, 17.888], [9.33, 3.644, 17.959], [0.61, 1.216, 19.282], [2.204, 8.047, 21.866], [7.452, 5.384, 22.971], [9.291, 2.421, 19.661], [2.264, 2.61, 19.722], [7.453, 6.636, 21.388], [9.196, 5.269, 19.347], [9.202, 8.047, 21.869], [6.933, 7.112, 17.413], [7.45, 3.912, 21.584], [5.699, 2.796, 21.873], [0.451, 9.162, 21.584], [9.201, 4.236, 23.398], [7.454, 0.131, 22.977], [7.45, 1.385, 21.396], [5.781, 7.929, 19.666], [0.452, 0.13, 22.978], [5.707, 9.484, 23.399], [2.202, 4.234, 23.401], [0.473, 5.9, 16.099], [5.599, 2.605, 19.671], [7.455, 9.164, 21.58], [7.627, 9.822, 17.737], [7.493, 6.377, 19.277], [0.606, 4.922, 17.945], [5.697, 1.428, 23.35], [7.363, 7.168, 14.456], [2.2, 6.676, 23.339], [0.284, 6.674, 19.228], [5.702, 6.679, 23.341], [3.951, 5.383, 22.969], [5.793, 8.996, 17.814], [3.949, 3.91, 21.581], [9.2, 9.482, 23.402], [9.204, 1.426, 23.35], [5.406, 4.06, 18.27], [4.02, 8.029, 17.63], [7.51, 5.846, 15.908], [2.199, 1.424, 23.352], [9.064, 8.44, 14.535], [5.699, 4.238, 23.395], [3.902, 1.19, 19.384], [5.364, -0.051, 19.103], [4.093, 2.302, 17.538], [2.2, 2.793, 21.876], [0.452, 6.635, 21.386], [3.952, 6.636, 21.386], [2.204, 9.481, 23.397], [1.713, 6.267, 14.494], [9.204, 6.677, 23.343], [0.503, 2.35, 17.626], [9.151, 7.753, 19.691], [0.452, 1.383, 21.394], [2.153, 7.48, 19.781], [10.406, 9.495, 15.59], [9.2, 2.795, 21.875], [3.966, 6.794, 19.198], [3.949, 1.384, 21.394], [5.705, 8.047, 21.867], [9.314, 6.99, 15.89], [3.954, 0.131, 22.977], [3.957, 9.163, 21.583], [5.66, 5.474, 19.589], [9.064, 0.108, 16.694], [0.452, 3.91, 21.584], [7.739, 6.158, 12.44], [3.201, 2.91, 11.096], [7.387, 1.056, 19.219], [1.818, 4.073, 15.588], [6.053, 0.178, 14.215], [9.487, 4.814, 13.175], [4.966, 2.355, 15.101], [5.312, 4.74, 16.286], [2.202, 3.536, 17.636], [0.91, 7.329, 17.401], [1.84, 9.407, 16.981], [2.328, 0.104, 18.946], [4.919, 6.333, 10.501], [8.537, 2.958, 14.312], [10.17, 2.473, 12.496], [1.666, 4.203, 12.799], [5.203, 0.056, 16.343]]}, "run_times": ["melt and quench of 2 cells with the learned potential PET-MAD, 64 runs (161 atoms): 2,178 to 7,550 s each on 4 vCPUs (AMD EPYC, Intel Xeon).", "r²SCAN relaxation, 127 runs (161 atoms): 115 to 838 s each on 16 vCPUs (AMD EPYC, Intel Xeon).", "HSE06 single point, 4 runs (161 atoms): 594 to 730 s each on 16 vCPUs (AMD EPYC)."]}